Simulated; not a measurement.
{"formula": "InVO4", "space_group": "P2/c", "property": "orbital make-up of the electronic states", "method": {"name": "r²SCAN, with Löwdin's projections of the states", "program": "our DFT code", "known_error": "In our tests on 61 crystals, our DFT code and VASP agreed within 0.05 eV on a centre and 1 point on a share nine times in ten, but another choice of orbitals often changes a share by 10 to 60% of itself, and typically moves a centre by 0.1 eV, or by 0.3 for an early metal's d and 0.7 for a metal's p."}, "notes": ["Our DFT code projects the states on free atoms' orbitals, made orthogonal by Löwdin's method, and our own script averages over energy, so counts and shares are approximate.", "A shell's centre is the mean energy of the middle 80% of its filled states, over all its element's atoms, and its marks are the means around their 10% and 90% points. Its count includes its share of the bonds, so a formally empty shell has one too.", "What a shell has below the lowest energy that is counted, as in the 2s bands of N, O and F, is left out, so its count can be short.", "Energies are from the valence-band top, and states are counted down to −12 eV, or −17 for In 5s. A shell may have gaps between its marks, so its centre is a mean and needn't be a level. Weight in a distant band can pull a mark far out, and the centre too.", "The shares of the highest filled and the lowest empty state are means over any states that are degenerate with them. Those within 0.3 eV can differ, since a flatter band nearby can outweigh that state.", "The rest of the states lies in shells that aren't named, such as most elements' outer s, or in no orbital, as between the atoms. Most metals' empty p shells aren't projected on, so their neighbours' counts and shares take in part of that weight.", "These states are calculated without spin–orbit coupling, which would split In 5p.", "The remaining notes are on the crystal's structure and ground state.", "A real form can lie above another if it is made at high pressure or temperature. DFT can also misrank two forms, as r²SCAN puts rutile above anatase, and hcp Co above bcc.", "The gap in r²SCAN is typically 20 to 30% too narrow, by our tests."], "values": {"filled_shells": {"In 5s": {"electrons_per_atom": 0.5, "centre_eV": -5.26, "lower_mark_eV": -6.0, "upper_mark_eV": -2.3}, "In 5p": {"electrons_per_atom": 0.6, "centre_eV": -3.76, "lower_mark_eV": -5.2, "upper_mark_eV": -1.3}, "V 3d": {"electrons_per_atom": 2.8, "centre_eV": -3.51, "lower_mark_eV": -5.2, "upper_mark_eV": -1.5}, "O 2p": {"electrons_per_atom": 4.8, "centre_eV": -2.5, "lower_mark_eV": -4.9, "upper_mark_eV": -0.6}}, "shares_within_0.3_eV_of_the_valence_band_top_percent": {"O 2p": 95, "V 3d": 2, "In 5p": 1, "the rest": 2}, "shares_within_0.3_eV_of_the_conduction_band_bottom_percent": {"V 3d": 77, "O 2p": 13, "In 5s": 6, "In 5p": 2, "the rest": 2}, "shares_of_the_highest_filled_state_percent": {"O 2p": 97, "In 5p": 1, "the rest": 2}, "shares_of_the_lowest_empty_state_percent": {"V 3d": 80, "O 2p": 10, "In 5s": 8, "the rest": 3}}, "structure": {"cell": {"a": 4.737, "b": 5.631, "c": 4.942, "beta": 92.14}, "sites": [["In", "2e", 0, 0.2005, 0.25], ["V", "2f", 0.5, 0.681, 0.25], ["O", "4g", 0.2515, 0.1235, 0.6111], ["O", "4g", 0.2897, 0.4033, 0.0441]], "relaxed_in": "r²SCAN", "starting_structure": "a calculated one from the Materials Project"}, "ground_state": {"method": "r²SCAN", "program": "our DFT code", "energy_above_hull_meV_per_atom": 57, "magnetic_order": "none"}, "notes_on_the_results": {"notes": ["The remaining notes are on the crystal's structure and ground state.", "The crystal lies 57 meV per atom above another structure of this formula, a measured one (COD 2106117) in space group Cmcm."]}, "run_times": {"this_property": ["Our DFT code, r²SCAN single point with density of states (12 atoms, 150 k-points, 1,320-point k-mesh for the density of states): 43 s on 16 vCPUs (Intel Xeon)."]}}